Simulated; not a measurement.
{"material": "amorphous SiO₂/largely crystalline HfO₂ with an oxide layer of 50% Mg and 50% W, at 3.6×10¹⁴ cations/cm²", "family": "thinner and thicker dipole layers between amorphous silica and largely crystalline hafnia", "design": {"dopant": "Mg", "codopant": "W", "share": 50, "cations": 4}, "added_cations_1e14_per_cm2": {"Mg": 1.81, "W": 1.81}, "method": "Learned potentials made this structure. NEP89 quenched the two films, and PET-MAD relaxed them, and then, with every mass set to 25 u, melted the middle of the stack at 5000 K, held it at 3200 K for 4.5 ps, cooled it to 1400 K in 9 ps and then to 100 K, and relaxed it. r²SCAN at 500 eV (PAW, Γ point, dipole correction) then relaxed it for up to 12 steps, towards 0.12 eV/Å. Atoms tagged 0 stayed where the potentials put them, and those tagged 2 moved as one body. The undoped stacks' and crystalline oxides' values were calculated beforehand in the DFT code, with the same PAW files. A threshold shift is the vacuum step of a blank, which is the same stack with a layer of HfO₂, less this stack's. The blank's layer has as many cations as this one. What HSE06 adds to the blank is taken from a blank with eight. No cell was tested for whether bonds still join the silica to the hafnia.", "check_against_measurements": "At this dose the method failed its check. With La, Al and Y, mean shifts from the blank were 0.165 V off, where predicting no shift gives 0.166, though the three came out in the measured order. From the stack with no layer, which wasn't the check's zero, they were 0.05 V off. The measured values were interpolated or scaled from other doses, and the other elements and quantities are unchecked at this one. Measured with Mg alone, in other stacks: −0.2 V (Ritzenthaler et al., ICICDT 2015) and −0.5 V (Sato et al., VLSI Symposium 2008), both at unknown doses. No measured shift was compared for W.", "limits": "There is no silicon channel, gate metal or fixed charge, and the layer was put at the interface by hand. The potentials have no explicit long-range electrostatics. PET-MAD's energies favour large dipoles more than r²SCAN's do, so it probably exaggerates differences between layers. The slab's free faces can set its gap. The melt's height is fixed by an assumed volume for each oxide, which the added thickness mostly repeats.", "note": "This is one small glass. Its step scatters from glass to glass by 0.6 to 1.2 V, depending on the layer, so only the mean of many is a prediction. A state's shares are as the DFT code divides it among the atoms, and another division would give other shares.", "zero_of_the_shifts": "The blank only adds HfO₂ to HfO₂, which should shift nothing, yet its vacuum step lies 0.21 ± 0.05 V from that of the stack with no layer, for an unknown cause. So the zero of these shifts is unsure by about that much, and those from the blank were mostly more negative than the measured ones.", "threshold_shift_of_all_cells_V": {"mean": -0.209, "standard_error": 0.069, "cells": 128, "mean_from_the_stack_with_no_layer": 0.004}, "r2SCAN": {"vacuum_step_hafnia_less_silica_eV": -1.851, "slab_gap_eV": 2.917, "highest_filled_state_shares": {"Si": 0.03, "O": 0.95, "Hf": 0.01, "Mg": 0.01, "W": 0.0}, "lowest_empty_state_shares": {"Si": 0.01, "O": 0.39, "Hf": 0.02, "Mg": 0.01, "W": 0.57}, "threshold_shift_V": 0.158, "largest_force_left_eV_per_angstrom": 0.031, "dopants": {"Mg": {"effective_coordination_number": 3.88, "oxygen_bond_angstrom": 2.0, "share_of_its_oxygens_on_Si": 0.43, "share_of_its_oxygens_on_Hf": 0.29}, "W": {"effective_coordination_number": 4.17, "oxygen_bond_angstrom": 1.813, "share_of_its_oxygens_on_Si": 0.22, "share_of_its_oxygens_on_Hf": 0.56}}, "Si_O_Si_bridges": 42, "oxygens_on_one_Si": 12, "O_O_bonds": 0}, "structure_from_the_learned_potentials": {"cell_angstrom": [10.5, 10.5, 28.0], "elements": "Si Si O O O Si O Si Si O O Si O O Si O O O O O O Si O O Si Si Si Si O O O Si O O O O Si O Si O O O O O Si O O O Si O O Si O Si O O Si O O O Si O Si O O O O O Si O Si O Hf O Hf O O O O O O O O O Hf Hf Hf Hf O O O O O O O Hf Hf Hf O O O O O Hf Hf O O O O Hf O Hf O O O Hf O Hf Hf O Hf O O Hf O O O O Hf Hf Hf O Hf O O O O O Hf O Hf O O O O Mg O O O O O W W O Mg O", "tags": "110100111011100001001011010000100110001000000011011111000101111100111011111111111121212121222112112221222221222212122122121212212121112121111222111111111111", "positions_angstrom": [[7.212, 6.211, 15.564], [5.765, 7.54, 9.588], [6.332, 1.3, 5.239], [4.932, 4.737, 12.736], [5.314, 8.679, 8.446], [4.929, 1.329, 6.093], [5.161, 2.425, 11.311], [8.464, 3.849, 10.572], [9.169, 1.268, 14.598], [9.841, 3.925, 6.966], [7.202, 4.165, 11.561], [9.489, 1.025, 11.548], [9.308, 2.629, 15.419], [1.359, 10.039, 5.486], [8.41, 9.022, 7.433], [3.289, 8.158, 5.666], [5.456, 6.79, 6.462], [6.179, 6.944, 14.582], [3.045, 9.826, 7.679], [9.927, 9.384, 7.004], [4.472, 6.622, 10.058], [8.284, 3.799, 7.428], [2.813, 1.985, 10.088], [9.788, 1.284, 13.124], [10.483, 0.13, 6.131], [0.238, 7.728, 12.13], [7.74, 1.018, 6.013], [6.879, 6.454, 7.157], [4.402, 2.863, 6.173], [0.426, 1.409, 7.001], [0.448, 0.996, 10.823], [3.821, 6.833, 6.445], [3.861, 0.31, 5.402], [6.206, 2.737, 13.729], [6.638, 2.195, 16.538], [8.003, 7.577, 6.828], [0.567, 2.962, 7.392], [3.082, 6.84, 7.923], [1.263, 2.318, 10.337], [7.867, 2.301, 7.0], [8.279, 9.181, 9.025], [9.19, 0.723, 5.26], [6.716, 6.516, 8.776], [3.444, 5.372, 5.818], [4.472, 10.071, 8.452], [1.948, 3.514, 6.818], [7.643, 0.77, 14.574], [4.43, 0.052, 10.032], [2.856, 9.693, 6.048], [8.733, 5.694, 15.351], [8.761, 2.304, 10.918], [3.373, 5.799, 9.123], [6.706, 8.204, 10.766], [6.381, 1.694, 14.982], [8.104, 3.951, 9.02], [0.556, 2.949, 9.01], [3.469, 4.04, 6.768], [1.403, 8.776, 11.896], [7.447, 10.14, 6.795], [9.428, 7.846, 11.124], [5.893, 3.524, 12.297], [3.43, 0.826, 12.454], [0.831, 5.009, 10.987], [1.232, 3.501, 11.477], [3.98, 4.497, 8.273], [5.157, 0.792, 7.626], [0.89, 6.198, 12.056], [8.522, 10.238, 11.376], [3.989, 1.316, 10.998], [7.414, 4.981, 6.732], [8.242, 8.826, 10.604], [9.728, 4.862, 10.691], [7.813, 6.01, 18.755], [4.252, 7.992, 16.843], [7.559, 1.747, 18.47], [9.788, 5.52, 18.227], [4.169, 5.418, 16.786], [3.964, 2.832, 17.316], [7.36, 7.024, 17.049], [5.898, 7.996, 19.123], [5.757, 5.444, 18.797], [2.892, 6.624, 14.39], [2.341, 9.53, 22.752], [6.325, 4.795, 15.628], [2.338, 2.846, 21.227], [2.459, 4.172, 16.673], [5.838, 8.095, 21.233], [0.558, 1.662, 18.651], [4.089, 6.692, 20.747], [0.711, 7.971, 16.73], [9.34, 9.527, 22.757], [7.588, 9.214, 20.94], [2.338, 1.47, 22.699], [9.328, 2.559, 19.145], [0.836, 5.162, 15.769], [4.091, 0.181, 22.324], [7.334, 9.096, 18.144], [5.659, 4.023, 17.361], [2.339, 6.721, 22.702], [0.589, 9.214, 20.937], [0.592, 6.693, 20.746], [8.638, 0.148, 18.085], [0.589, 3.964, 20.934], [5.839, 2.847, 21.227], [7.59, 0.18, 22.325], [2.337, 4.279, 22.753], [7.587, 6.694, 20.746], [2.393, 2.163, 19.18], [4.088, 1.443, 20.743], [7.589, 5.43, 22.326], [0.591, 1.442, 20.741], [9.339, 2.846, 21.227], [9.044, 7.884, 19.035], [5.84, 4.275, 22.756], [5.774, 2.685, 19.097], [4.089, 5.43, 22.328], [7.59, 1.442, 20.742], [1.055, 7.025, 14.966], [0.59, 5.43, 22.325], [9.34, 6.717, 22.7], [9.597, 4.288, 16.524], [4.089, 3.964, 20.939], [2.432, 7.951, 19.143], [9.339, 8.096, 21.231], [1.879, 9.093, 14.768], [4.092, 9.217, 20.936], [9.339, 1.466, 22.695], [0.77, 3.083, 17.265], [2.34, 8.097, 21.23], [4.237, 1.306, 18.596], [0.59, 0.181, 22.323], [2.19, 5.624, 18.216], [4.074, 6.759, 18.488], [4.34, 9.067, 14.256], [5.838, 9.524, 22.761], [6.075, 0.213, 18.627], [9.34, 4.277, 22.754], [7.774, 4.13, 17.777], [4.543, 5.572, 14.491], [6.507, 9.437, 16.285], [0.693, 7.013, 18.506], [5.84, 1.464, 22.694], [7.59, 3.964, 20.937], [5.836, 6.716, 22.702], [1.944, 1.209, 15.289], [2.846, 9.453, 12.916], [1.979, 5.412, 9.863], [1.041, 10.45, 17.752], [9.999, 0.047, 15.396], [10.249, 7.704, 13.688], [4.972, 0.91, 15.039], [1.197, 10.271, 15.939], [4.747, 9.467, 15.914], [3.656, 10.488, 17.071], [3.501, 1.97, 14.152], [3.377, 3.816, 14.886]]}, "structure_after_r2SCAN": {"cell_angstrom": [10.5, 10.5, 28.0], "elements": "Si Si O O O Si O Si Si O O Si O O Si O O O O O O Si O O Si Si Si Si O O O Si O O O O Si O Si O O O O O Si O O O Si O O Si O Si O O Si O O O Si O Si O O O O O Si O Si O Hf O Hf O O O O O O O O O Hf Hf Hf Hf O O O O O O O Hf Hf Hf O O O O O Hf Hf O O O O Hf O Hf O O O Hf O Hf Hf O Hf O O Hf O O O O Hf Hf Hf O Hf O O O O O Hf O Hf O O O O Mg O O O O O W W O Mg O", "tags": "110100111011100001001011010000100110001000000011011111000101111100111011111111111121212121222112112221222221222212122122121212212121112121111222111111111111", "positions_angstrom": [[7.144, 6.096, 15.229], [5.756, 7.539, 9.576], [6.332, 1.3, 5.239], [4.861, 4.626, 12.476], [5.314, 8.679, 8.446], [4.929, 1.329, 6.093], [5.202, 2.325, 11.143], [8.493, 3.788, 10.549], [9.101, 1.08, 14.487], [9.841, 3.925, 6.966], [7.224, 4.114, 11.506], [9.526, 0.97, 11.492], [9.177, 2.391, 15.394], [1.359, 10.039, 5.486], [8.41, 9.022, 7.433], [3.289, 8.158, 5.666], [5.456, 6.79, 6.462], [6.123, 6.834, 14.242], [3.045, 9.826, 7.679], [9.927, 9.384, 7.004], [4.468, 6.626, 10.056], [8.284, 3.799, 7.428], [2.83, 1.981, 9.965], [9.811, 1.256, 13.064], [10.483, 0.13, 6.131], [0.156, 7.696, 11.98], [7.74, 1.018, 6.013], [6.879, 6.454, 7.157], [4.402, 2.863, 6.173], [0.426, 1.409, 7.001], [0.49, 0.967, 10.781], [3.821, 6.833, 6.445], [3.861, 0.31, 5.402], [6.195, 2.66, 13.545], [6.523, 2.083, 16.265], [8.003, 7.577, 6.828], [0.567, 2.962, 7.392], [3.082, 6.84, 7.923], [1.291, 2.297, 10.3], [7.867, 2.301, 7.0], [8.279, 9.181, 9.025], [9.19, 0.723, 5.26], [6.716, 6.516, 8.776], [3.444, 5.372, 5.818], [4.472, 10.071, 8.452], [1.948, 3.514, 6.818], [7.57, 0.611, 14.338], [4.391, -0.022, 10.029], [2.856, 9.693, 6.048], [8.642, 5.525, 15.012], [8.766, 2.227, 10.855], [3.373, 5.801, 9.124], [6.678, 8.208, 10.763], [6.311, 1.556, 14.723], [8.104, 3.951, 9.02], [0.556, 2.949, 9.01], [3.469, 4.04, 6.768], [1.352, 8.677, 11.652], [7.447, 10.14, 6.795], [9.366, 7.711, 10.974], [5.884, 3.442, 12.129], [3.328, 0.82, 12.319], [0.859, 4.961, 11.016], [1.303, 3.455, 11.472], [3.98, 4.497, 8.273], [5.157, 0.792, 7.626], [0.812, 6.139, 12.126], [8.597, 10.152, 11.377], [3.967, 1.292, 10.903], [7.414, 4.981, 6.732], [8.218, 8.781, 10.576], [9.768, 4.773, 10.71], [7.69, 5.921, 18.428], [4.164, 7.871, 16.503], [7.46, 1.639, 18.149], [9.687, 5.433, 17.92], [4.067, 5.321, 16.492], [3.853, 2.72, 16.985], [7.291, 6.916, 16.707], [5.821, 7.871, 18.788], [5.647, 5.34, 18.492], [2.84, 6.541, 14.099], [2.235, 9.416, 22.422], [6.22, 4.709, 15.345], [2.233, 2.731, 20.896], [2.348, 4.104, 16.369], [5.732, 7.98, 20.902], [0.459, 1.577, 18.329], [3.983, 6.577, 20.416], [0.679, 7.894, 16.416], [9.234, 9.412, 22.426], [7.483, 9.099, 20.609], [2.232, 1.355, 22.368], [9.225, 2.468, 18.812], [0.736, 5.091, 15.466], [3.985, 0.066, 21.993], [7.228, 9.0, 17.811], [5.549, 3.921, 17.058], [2.233, 6.606, 22.371], [0.483, 9.099, 20.606], [0.486, 6.578, 20.415], [8.525, 0.041, 17.754], [0.483, 3.849, 20.603], [5.733, 2.732, 20.896], [7.484, 0.065, 21.994], [2.231, 4.164, 22.422], [7.482, 6.579, 20.415], [2.295, 2.067, 18.855], [3.982, 1.328, 20.412], [7.484, 5.315, 21.995], [0.486, 1.327, 20.41], [9.234, 2.731, 20.896], [8.953, 7.788, 18.714], [5.735, 4.16, 22.425], [5.662, 2.569, 18.773], [3.983, 5.315, 21.997], [7.485, 1.327, 20.411], [1.0, 6.933, 14.626], [0.484, 5.315, 21.994], [9.234, 6.602, 22.369], [9.507, 4.187, 16.262], [3.984, 3.85, 20.608], [2.336, 7.855, 18.819], [9.234, 7.981, 20.9], [1.907, 8.989, 14.519], [3.986, 9.102, 20.605], [9.233, 1.351, 22.364], [0.696, 3.03, 16.987], [2.234, 7.982, 20.899], [4.121, 1.194, 18.254], [0.484, 0.066, 21.992], [2.085, 5.541, 17.911], [3.973, 6.662, 18.158], [4.342, 8.954, 13.885], [5.733, 9.409, 22.43], [5.962, 0.098, 18.298], [9.234, 4.162, 22.423], [7.666, 4.051, 17.47], [4.474, 5.496, 14.204], [6.4, 9.311, 15.953], [0.59, 6.928, 18.19], [5.734, 1.35, 22.363], [7.484, 3.85, 20.606], [5.731, 6.601, 22.371], [1.796, 1.086, 15.088], [2.788, 9.401, 12.65], [1.992, 5.432, 9.908], [0.952, 10.327, 17.542], [9.923, -0.18, 15.211], [10.139, 7.812, 13.518], [4.886, 0.795, 14.765], [1.145, 10.09, 15.732], [4.653, 9.347, 15.563], [3.52, 10.348, 16.738], [3.35, 1.879, 14.009], [3.274, 3.746, 14.6]]}, "run_times": ["melt and quench of 2 cells with the learned potential PET-MAD, 64 runs (156 atoms): 2,168 to 6,032 s each on 4 vCPUs (AMD EPYC, Intel Xeon).", "r²SCAN relaxation, 128 runs (156 atoms): 76 to 901 s each on 16 vCPUs (AMD EPYC, Intel Xeon).", "HSE06 single point, 4 runs (156 atoms): 387 to 695 s each on 16 vCPUs (AMD EPYC)."]}